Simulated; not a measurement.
{"formula": "InTe", "space_group": "C2/m", "property": "band gap", "method": {"name": "HSE06, without phonons or spin–orbit coupling, but for the values that name the coupling", "program": "dft", "known_error": "In our tests on 150 semiconductors to which it gave 1 to 4 eV, HSE06 missed the measured gap by 0.3 eV on average, and was up to about 1 eV too narrow in ionic ones."}, "notes": ["The change that spin–orbit coupling makes to the gap is from HSE06 made self-consistent with it.", "In our tests on 16 gaps under 4 eV, HSE06 with the coupling was 0.2 eV narrower than measured on average, and it can be 1 eV narrower in an ionic crystal.", "Coordinates of k are in the reciprocal axes of the conventional cell."], "caution": "The crystal's structure or ground state is in some doubt; see the notes after the results.", "values": {"band_gap_eV": 1.38, "gap_type": "direct", "valence_top_at": "zone-boundary point k = (1, 0, −0.5)", "conduction_bottom_at": "zone-boundary point k = (1, 0, −0.5)", "least_direct_gap_eV": 1.38, "band_gap_with_spin_orbit_eV": 1.29, "least_direct_gap_with_spin_orbit_eV": 1.29}, "measured": ["Measured on InTe (tetragonal TlSe-type, I4/mcm): band gap 0.4 eV (77 K, scanning tunnelling spectroscopy).", "Measured on InTe (I4/mcm): band gap 0.22 eV (polycrystal, optical absorption)."], "structure": {"cell": {"a": 18.345, "b": 4.315, "c": 10.98, "beta": 101.54}, "sites": [["In", "4i", 0.0669, 0, 0.0871], ["In", "4i", 0.2505, 0, 0.7025], ["In", "4i", 0.3643, 0, 0.5705], ["Te", "4i", 0.0386, 0, 0.3359], ["Te", "4i", 0.3368, 0, 0.949], ["Te", "4i", 0.3519, 0, 0.3095]], "relaxed_in": "r²SCAN+rVV10", "starting_structure": "a calculated one from the Alexandria database"}, "ground_state": {"method": "r²SCAN+rVV10", "program": "dft", "energy_above_hull_meV_per_atom": 6, "band_gap_eV": 1.07, "band_gap_with_spin_orbit_eV": 1.0, "magnetic_order": "none"}, "notes_on_the_results": {"notes": ["The remaining notes are on the crystal's structure and ground state.", "The crystal lies 6 meV per atom above another structure of this formula, one built by analogy with a form of InSe, in space group R3m."]}, "run_times": {"this_property": ["HSE06 single point with band energies (12 atoms, 60 k-points, bands at 3 k-points): 38 s on 32 vCPUs (AMD EPYC).", "HSE06 single point (12 atoms, 10 k-points): 15 s on 16 vCPUs (AMD EPYC).", "HSE06+SOC single point (12 atoms, 10 k-points): 66 s on 16 vCPUs (AMD EPYC).", "Together these used 42 vCPU-minutes."]}}